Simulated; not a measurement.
{"formula": "Ba2InNbO6", "space_group": "Fm-3m", "property": "Raman spectrum", "method": {"name": "harmonic modes at Γ, from force constants, Born charges and Raman tensors by perturbation theory in r²SCAN, with Placzek's formula for a powder's areas at 532 nm and 300 K, off resonance", "program": "The DFT code, with our own scripts for the modes, their symmetries and their areas", "known_error": "In our tests on 40 insulators, half of 110 measured Raman lines were met within 1.4%, and nine in ten within 7%; the line of largest area was the one that is measured strongest in 8 of 10 crystals (whose spectra we took from memory), and no efficiency was set against a measured one."}, "notes": ["Strongest means of largest area. Widths aren't calculated, and a narrow line may stand taller.", "Only a few kinds of bond are examined in naming a mode's motion, so it may also stretch others.", "The remaining notes are on the crystal's structure and ground state.", "In a wide-gap oxide of Ti, V, Nb, Ta, Mo or W, the gap in r²SCAN is typically 0 to 15% below the measured edge of absorption, by our tests."], "values": {"lines_allowed_by_symmetry": 4, "strongest_line_cm-1": 108, "strongest_line_percent_of_area": 48, "strongest_line_efficiency_1e-9_per_cm_per_sr": 84, "total_efficiency_1e-9_per_cm_per_sr": 180, "lines": [{"frequency_cm-1": 108, "symmetry": "T2g", "area_percent_of_strongest": 100, "kinetic_energy_and_motion": "Ba 100%"}, {"frequency_cm-1": 383, "symmetry": "T2g", "area_percent_of_strongest": 61, "kinetic_energy_and_motion": "O 100%"}, {"frequency_cm-1": 519, "symmetry": "Eg", "area_percent_of_strongest": 23, "kinetic_energy_and_motion": "O 100%; stretches Nb–O"}, {"frequency_cm-1": 797, "symmetry": "A1g", "area_percent_of_strongest": 25, "kinetic_energy_and_motion": "O 100%; stretches Nb–O"}], "optical_modes_by_where_symmetry_allows_them": {"Raman": "A1g + Eg + 2T2g", "infrared": "4T1u", "neither Raman nor infrared": "T1g + T2u"}, "mean_electronic_permittivity": 4.53}, "structure": {"cell": {"a": 8.307}, "sites": [["Ba", "8c", 0.25, 0.25, 0.25], ["In", "4a", 0, 0, 0], ["Nb", "4b", 0.5, 0.5, 0.5], ["O", "24e", 0.2603, 0, 0]], "relaxed_in": "r²SCAN", "starting_structure": "a calculated one from the Materials Project"}, "ground_state": {"method": "r²SCAN", "program": "dft", "energy_above_hull_meV_per_atom": 0, "magnetic_order": "none"}, "notes_on_the_results": {"notes": ["A separate calculation of its harmonic spectrum, by frozen waves, found no imaginary mode at its own wavevectors."]}, "run_times": {"this_property": ["r²SCAN DFPT Γ-point phonons, permittivity and Born charges with their ground state (10 atoms, 4×4×4 k-mesh, further k-points of its own for the field's response): 39 s on 4 vCPUs (AMD EPYC).", "r²SCAN DFPT Raman tensors and χ⁽²⁾ with their ground state (10 atoms, 3×3×3 k-mesh, 4×4×4 k-mesh for the density and further k-points of its own for the field's response): 20 s on 16 vCPUs (AMD EPYC).", "Together these used 7.9 vCPU-minutes."]}}